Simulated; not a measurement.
{"formula": "CsCrTiF6", "space_group": "C2", "property": "Bader charges", "method": {"name": "r²SCAN+U (U = 1 eV on Cr and 1.4 eV on Ti), with Bader's analysis of the density", "program": "our DFT code", "known_error": "In our tests on over 100 crystals, our DFT code's and VASP's mean charges of an element differed by 0.01 e in the median, and by about 0.3 e at most, in perchlorates, where our DFT code's match a calculation with all the electrons."}, "notes": ["A Bader charge is not an oxidation state: in a salt it's usually smaller, and in an alloy it also counts how the atoms share the space.", "Our own script averages the atoms' charges, and gives any maximum of the density on a bond between two like atoms of a non-metal or metalloid to those atoms.", "The remaining notes are on the crystal's structure and ground state.", "In our tests on five chlorides and bromides, the gap in r²SCAN with a U was up to 1.5 eV too narrow. We have tested no fluoride, whose gap may be several eV too narrow.", "r²SCAN+U can choose the wrong magnetic order, or give one to a crystal that really has none.", "With a U, an order of the d orbitals can distort a crystal far more than it really does."], "caution": "The crystal's structure or ground state is in some doubt; see the notes after the results.", "values": {"mean_charges_e": {"Cs": 0.95, "Cr": 1.62, "Ti": 2.2, "F": -0.79}, "mean_basin_volumes_Å3": {"Cs": 39.3, "Cr": 10.6, "Ti": 8.1, "F": 15.5}}, "structure": {"cell": {"a": 10.426, "b": 10.792, "c": 7.265, "beta": 132.41}, "sites": [["Cs", "2a", 0, 0, 0], ["Cs", "2b", 0, 0.2549, 0.5], ["Cr", "4c", 0.0001, 0.6261, 0.7502], ["Ti", "4c", 0.25, 0.3759, 0.2497], ["F", "2a", 0, 0.3179, 0], ["F", "2a", 0, 0.7015, 0], ["F", "2b", 0, 0.551, 0.5], ["F", "2b", 0, 0.9339, 0.5], ["F", "4c", 0.2009, 0.5194, 0.373], ["F", "4c", 0.2019, 0.7322, 0.8742], ["F", "4c", 0.2155, 0.4754, 0.0041], ["F", "4c", 0.2155, 0.7762, 0.5048]], "relaxed_in": "r²SCAN+U (U = 1 eV on Cr and 1.4 eV on Ti)", "starting_structure": "a calculated one from the Alexandria database"}, "ground_state": {"method": "r²SCAN+U", "program": "our DFT code", "energy_above_hull_meV_per_atom": 8, "magnetic_order": "ferromagnetic"}, "notes_on_the_results": {"notes": ["The remaining notes are on the crystal's structure and ground state.", "The crystal's structure is within 0.1 Å of space group C2/c.", "The crystal's relaxation began in space group Imma with 18 atoms in the primitive cell, and didn't keep that symmetry.", "The lowest calculated mixture of competing phases rests on the fitted energy of Cr, with which that metal's compounds are usually off by 0.1 eV for each of its atoms, and seldom by over 0.3. Alloys and other metal-rich compounds of Cr are left out in r²SCAN+U, and one of them might lower the mixture."]}, "run_times": {"this_property": ["Our DFT code, r²SCAN+U single point with Bader charges (36 atoms, 128 k-points, spin-polarised): 6.7 min on 16 vCPUs (Intel Xeon)."]}}